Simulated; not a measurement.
{"material": "amorphous InGaZnO₄", "defect": "Cu in place of Ga", "method": "These results are calculated by density functional theory, in the hybrid HSE06 unless a key names another functional. The film is modelled by 6 periodic cells, with no surface, which were chosen from 8 for a low energy and a wide gap. First the learned potential PET-MAD-S 1.6 quenched them from the melt at about 60 K/ps, with springs to keep hot anions from pairing. r²SCAN then aged each by keeping whichever of over 100 local disturbances lowered it, and r²SCAN+rVV10 relaxed it to zero stress. Plain r²SCAN then relaxed its atoms once more. Each site is a random Ga atom of a cell. The film only relaxes about the defect, and isn't melted or annealed with it, so an impurity that was there during growth may be bonded otherwise. Our plane-wave PAW DFT code relaxed each charge at fixed volume and spin, first in r²SCAN (500 eV) from distorted starts and from the neighbouring charges' structures, and then in HSE06 (450 eV) from the best of those, at the k-point (¼, ¼, ¼), with Γ too for the band edges. Spin–orbit coupling and zero-point motion are left out. Charged cells have Kumagai and Oba's correction, and vertical levels that of Gake et al., both in our own code, with the film's dielectric constants from perturbation theory in r²SCAN, at Γ in one to three of its cells.", "known_error": "In our tests, mostly on vacancies, H and main-group guests in oxides and nitrides, a site's thermodynamic level in HSE06 moved by 0.05 eV in VASP at the same structures (root mean square), by 0.2 in a cell four times as large, and by 0.2 with 60% more starts, which moved a mean of six sites by 0.1. Most hardly moved, and a few by 1 eV or more. Those starts moved HSE06's vertical levels by 0.4 eV, and formation energies in both HSE06 and r²SCAN by 0.2, apart from two sites in Si₃N₄. Where we compared them, HSE06's gaps of such cells lay from about 1.5 eV under measured ones (SiO₂ and AlN) to about 1 over (Nb₂O₅), so whether a level near an edge is in a real film's gap isn't settled.", "check_against_measurements": "In HSE06, eleven vertical levels in amorphous oxides were 0.9 eV from measured absorption, photoemission and detrapping energies (root mean square), which misses our bar of 0.6, though an absorption also has the attraction that these leave out. The error in a change was 1.2 eV, against 2.1 for predicting none. HSE06's thermodynamic levels in two silicate glasses failed against redox potentials in melts: under 80% of pairs were in order, and changes were worse than predicting none. A melt compensates each charge and these cells don't, and the errors follow the defect's charge, by about 1 eV for each unit.", "definitions": "A level is the Fermi level at which two relaxed charges are equal in energy, whatever barrier lies between them. A vertical level keeps the atoms of its first charge, and has no attraction between electron and hole. Each method's edges are its own highest filled and lowest empty levels of the same cell with nothing added. They can be tail states, and they and the film's own traps can lie on the miscoordinated atoms that a fast quench leaves. U is the level at which a charge gains an electron less that at which it loses one. It is given only at sites where every carrier is on or beside the defect, and the spin on the Cu changes in both steps with no bond between anions made or broken, so its mean needn't be the difference of the mean levels. A carrier counts as spread if under about half of it lies in a sphere of 15 atoms' volume. So small a cell can't hold a shallow, hydrogen-like state. A state with no unpaired electron is spin-restricted. Each method has its own state of each charge, which is the lowest that it found, except that one with a spread carrier has to be 0.7 eV lower to count, and one with a carrier trapped elsewhere 0.5 eV. Charges that weren't tried can be lower, as the film itself can trap further carriers. A bond is any contact within 0.45 Å of the covalent radii's sum that no third atom bridges at over 80°. Formation energies have the Fermi level at the method's own valence edge, and exchange atoms with fcc Cu and α-Ga. They leave out what the glass itself gained, where undoing the defect shows a gain. If the Cu held all the change, its formal valence would be the charge plus 3. An atom's spin or share is that in its Voronoi cell.", "charges_tried": ["+1", "0", "−1", "−2"], "site": "5 of 6", "place_angstrom": [2.96, 10.73, 3.1], "bonds_of_the_Ga_that_was_there_in_r2scan": "O at 1.83, O at 1.87, O at 1.90, O at 1.99, O at 2.15 Å", "the_host_cells_atoms_by_number_of_bonds_in_r2scan": {"Ga": {"4": 8, "5": 6, "6": 1}, "In": {"5": 9, "6": 6}, "O": {"3": 26, "4": 33, "5": 1}, "Zn": {"4": 9, "5": 6}}, "structure_before_relaxing_made_from_the_r2scan_host": {"lattice_angstrom": [[10.6, -0.059, 0.395], [-0.066, 11.175, 0.141], [0.393, 0.138, 10.858]], "positions_angstrom": {"Ga1": [1.38, 1.58, 4.5], "Ga2": [7.53, 7.0, 7.79], "Ga3": [9.62, 3.79, 11.62], "Ga4": [6.83, 8.03, 1.94], "Ga5": [9.24, 5.79, 5.77], "Ga6": [1.79, 3.6, 10.09], "Ga7": [7.7, 9.01, 9.91], "Ga8": [8.9, 9.95, 2.84], "Ga9": [10.63, 9.94, 10.48], "Ga10": [6.16, 10.02, 4.34], "Ga11": [10.18, 0.3, 7.82], "Ga12": [4.55, 5.73, 8.02], "Ga13": [0.6, 0.94, 1.08], "Ga14": [3.79, 7.86, 2.95], "In15": [4.74, 8.88, 8.29], "In16": [4.04, 1.18, 6.01], "In17": [5.61, 6.95, 5.17], "In18": [6.97, 5.19, 2.85], "In19": [2.23, 6.42, 6.03], "In20": [8.05, 1.34, 9.71], "In21": [6.56, 4.03, 5.97], "In22": [4.73, 2.64, 8.94], "In23": [10.04, 5.07, 8.82], "In24": [2.7, 0.05, 8.93], "In25": [8.59, 1.82, 3.44], "In26": [10.65, 8.45, 7.77], "In27": [0.81, 7.82, 3.64], "In28": [9.82, 7.12, 0.9], "In29": [0.23, 4.5, 3.02], "O30": [0.6, 2.84, 11.37], "O31": [8.21, 6.08, 9.19], "O32": [2.21, 4.14, 2.46], "O33": [0.51, 6.43, 2.05], "O34": [2.48, 11.25, 4.87], "O35": [0.88, 3.6, 8.49], "O36": [1.32, 8.24, 10.39], "O37": [10.33, 5.34, 10.89], "O38": [8.12, 6.76, 2.06], "O39": [5.58, 7.15, 3.04], "O40": [2.74, 2.77, 5.14], "O41": [0.54, 1.57, 6.31], "O42": [2.83, 6.67, 3.99], "O43": [5.39, 4.55, 9.18], "O44": [3.86, 10.44, 7.25], "O45": [8.47, 1.33, 7.61], "O46": [1.84, 1.09, 2.49], "O47": [6.68, 8.7, 5.5], "O48": [3.15, 2.37, 10.46], "O49": [8.86, 3.96, 2.55], "O50": [7.97, 11.05, 4.67], "O51": [1.2, -0.35, -0.07], "O52": [6.78, 8.56, 8.34], "O53": [3.13, 1.77, 7.86], "O54": [9.65, 8.81, 4.06], "O55": [5.58, 0.54, 4.77], "O56": [8.51, 3.34, 10.25], "O57": [6.19, 5.92, 7.02], "O58": [2.16, 9.14, 2.52], "O59": [5.65, 2.38, 6.96], "O60": [4.06, 10.01, 10.06], "O61": [4.07, 7.58, 6.56], "O62": [4.29, 9.35, 4.07], "O63": [10.51, 2.56, 4.36], "O64": [3.48, 7.29, 1.2], "O65": [7.12, 10.67, 10.28], "O66": [7.86, 2.65, 5.19], "O67": [10.95, 5.73, 5.14], "O68": [5.98, 4.92, 0.96], "O69": [9.68, 0.44, 2.34], "O70": [9.35, 9.18, 1.2], "O71": [4.34, 11.2, 1.99], "O72": [1.4, 8.38, 5.66], "O73": [4.21, 7.08, 9.25], "O74": [0.95, 6.62, 7.83], "O75": [9.0, 7.33, 6.73], "O76": [7.11, 1.85, 1.99], "O77": [5.32, 4.84, 4.45], "O78": [6.61, 8.07, 11.09], "O79": [1.01, 10.21, 8.31], "O80": [9.51, 10.02, 7.08], "O81": [9.87, 11.61, 9.85], "O82": [7.02, 9.69, 2.68], "O83": [9.47, 8.56, 9.65], "O84": [2.6, 5.19, 10.42], "O85": [4.55, 2.83, 2.53], "O86": [6.02, 1.85, 10.33], "O87": [9.13, 4.42, 7.02], "O88": [7.72, 5.6, 4.8], "O89": [3.25, 4.88, 7.04], "Zn90": [2.38, 8.95, 0.52], "Zn91": [7.26, 0.97, 6.08], "Zn92": [7.14, 4.77, 10.0], "Zn93": [3.66, 4.05, 3.83], "Zn94": [3.07, 9.4, 5.75], "Zn95": [8.57, 9.28, 5.63], "Zn96": [1.99, 3.18, 6.99], "Zn97": [5.28, 6.62, 10.97], "Zn98": [5.12, -0.26, 0.12], "Zn99": [5.55, 1.21, 2.92], "Zn100": [2.28, 5.76, 1.36], "Zn101": [5.82, 2.95, 1.01], "Zn102": [2.97, 2.49, 1.53], "Zn103": [9.54, 2.65, 6.36], "Zn104": [2.14, 6.77, 9.43], "Cu105": [2.96, 10.73, 3.1]}}, "gap_in_hse06_ev": 2.5, "gap_in_r2scan_ev": 1.34, "levels": [{"charges": "+1/0", "above_valence_edge_in_hse06_ev": 0.21, "below_conduction_edge_in_hse06_ev": 2.29, "above_valence_edge_in_r2scan_ev": 0.06}, {"charges": "0/−1", "above_valence_edge_in_hse06_ev": 1.03, "below_conduction_edge_in_hse06_ev": 1.47, "above_valence_edge_in_r2scan_ev": 0.77}, {"charges": "−1/−2", "above_valence_edge_in_hse06_ev": 3.45, "below_conduction_edge_in_hse06_ev": -0.94, "above_valence_edge_in_r2scan_ev": 2.42, "notes_on_hse06": ["Here it lies above the conduction edge, so charge −2 is at best metastable."]}], "vertical_levels": [{"from_charge": "+1", "to_charge": "0", "above_valence_edge_in_hse06_ev": 1.23, "below_conduction_edge_in_hse06_ev": 1.28}, {"from_charge": "0", "to_charge": "−1", "above_valence_edge_in_hse06_ev": 2.17, "below_conduction_edge_in_hse06_ev": 0.34}, {"from_charge": "−1", "to_charge": "0", "above_valence_edge_in_hse06_ev": 0.1, "below_conduction_edge_in_hse06_ev": 2.41}, {"from_charge": "−2", "to_charge": "−1", "above_valence_edge_in_hse06_ev": 1.77, "below_conduction_edge_in_hse06_ev": 0.73}], "u_by_charge_in_hse06_ev": {"0": 0.82, "−1": 2.41}, "states_in_hse06": [{"charge": "+1", "unpaired_electrons": 3, "carriers": "on or beside the defect", "lowest_of_the_charges_tried_at_fermi_levels": "below 0.21 eV", "formation_energy_in_r2scan_ev": 4.14, "correction_included_in_hse06_ev": 0.13, "bonds_of_the_added_Cu": "O at 1.88, O at 1.93, O at 1.94, O at 1.98, O at 2.00 Å", "atoms_with_most_spin": [{"atom": "Cu105", "spin": 1.0}, {"atom": "O71", "spin": 0.93, "from_the_added_atom_angstrom": 1.9, "bonds": "Cu at 1.94, Zn at 1.98, Zn at 2.15 Å"}, {"atom": "O58", "spin": 0.3, "from_the_added_atom_angstrom": 1.9, "bonds": "Cu at 1.93, Zn at 2.06, Ga at 2.09, In at 2.19 Å"}, {"atom": "O62", "spin": 0.25, "from_the_added_atom_angstrom": 2.0, "bonds": "Ga at 1.92, Cu at 2.00, Ga at 2.08, Zn at 2.19 Å"}], "other_minima": [{"uncorrected_energy_over_this_in_hse06_ev": -0.48, "unpaired_electrons": 1, "carriers": "some trapped elsewhere in the film"}, {"uncorrected_energy_over_this_in_hse06_ev": -0.41, "unpaired_electrons": 3, "carriers": "some trapped elsewhere in the film"}, {"uncorrected_energy_over_this_in_hse06_ev": 0.03, "unpaired_electrons": 1}], "unpaired_electrons_tried_in_either_method": [1, 3], "starts": {"HSE06": 6, "r²SCAN": 18}, "largest_force_ev_per_angstrom": 0.017, "relaxed_positions_of_atoms_that_moved_over_0.15_angstrom": {"In17": [5.34, 6.91, 5.12], "In27": [0.66, 7.9, 3.65], "O34": [2.31, 11.17, 4.92], "O42": [3.2, 6.56, 4.18], "O47": [6.54, 8.61, 5.47], "O50": [7.79, 11.07, 4.86], "O55": [5.35, 0.5, 4.62], "O61": [3.94, 7.69, 6.6], "O71": [4.34, 11.01, 1.89], "O85": [4.5, 2.77, 2.4], "Zn91": [7.26, 1.02, 6.22], "Zn98": [5.16, -0.31, -0.08]}}, {"charge": "0", "unpaired_electrons": 0, "carriers": "on or beside the defect", "lowest_of_the_charges_tried_at_fermi_levels": "above 0.21 eV and below 1.03 eV", "formation_energy_in_r2scan_ev": 4.2, "bonds_of_the_added_Cu": "O at 1.81, O at 1.85, O at 1.89, O at 1.90, O at 2.28 Å", "other_minima": [{"uncorrected_energy_over_this_in_hse06_ev": 0.07, "unpaired_electrons": 2}], "unpaired_electrons_tried_in_either_method": [0, 2], "starts": {"HSE06": 4, "r²SCAN": 13}, "largest_force_ev_per_angstrom": 0.017, "relaxed_positions_of_atoms_that_moved_over_0.15_angstrom": {"In17": [5.32, 6.95, 5.1], "O39": [5.54, 7.29, 3.0], "O42": [3.23, 6.63, 4.19], "O47": [6.54, 8.65, 5.44], "O58": [2.11, 8.98, 2.55], "O61": [3.95, 7.73, 6.6], "O62": [4.21, 9.55, 3.97], "O69": [9.78, 0.43, 2.47], "O87": [9.29, 4.44, 7.03], "O88": [7.85, 5.47, 4.79], "Cu105": [3.11, 10.9, 3.24]}}, {"charge": "−1", "unpaired_electrons": 1, "carriers": "on or beside the defect", "lowest_of_the_charges_tried_at_fermi_levels": "above 1.03 eV", "formation_energy_in_r2scan_ev": 4.97, "correction_included_in_hse06_ev": 0.13, "bonds_of_the_added_Cu": "O at 1.88, O at 1.94, O at 2.02, O at 2.13, O at 2.19 Å", "atoms_with_most_spin": [{"atom": "Cu105", "spin": 0.74}], "unpaired_electrons_tried_in_either_method": [1], "starts": {"HSE06": 1, "r²SCAN": 11}, "largest_force_ev_per_angstrom": 0.023, "relaxed_positions_of_atoms_that_moved_over_0.15_angstrom": {"In17": [5.34, 6.96, 5.11], "O34": [2.39, 11.27, 4.99], "O42": [3.23, 6.56, 4.2], "O58": [2.14, 8.96, 2.58], "O61": [4.01, 7.57, 6.7], "O87": [9.28, 4.43, 7.03], "O88": [7.87, 5.45, 4.77], "Cu105": [3.06, 10.85, 3.22]}}, {"charge": "−2", "unpaired_electrons": 0, "carriers": "on or beside the defect", "formation_energy_in_r2scan_ev": 7.39, "correction_included_in_hse06_ev": 0.46, "bonds_of_the_added_Cu": "O at 1.86, O at 1.92, O at 2.33 Å", "other_minima": [{"uncorrected_energy_over_this_in_hse06_ev": 0.02, "unpaired_electrons": 2, "carriers": "some away from the defect"}], "unpaired_electrons_tried_in_either_method": [0, 2], "starts": {"HSE06": 2, "r²SCAN": 11}, "largest_force_ev_per_angstrom": 0.026, "relaxed_positions_of_atoms_that_moved_over_0.15_angstrom": {"Ga10": [5.94, 9.83, 4.29], "In17": [5.36, 6.98, 5.12], "O34": [2.52, 11.4, 4.97], "O42": [3.2, 6.41, 4.18], "O46": [1.63, 1.23, 2.51], "O50": [8.29, 11.14, 4.61], "O55": [5.68, 0.38, 4.84], "O58": [2.19, 8.93, 2.63], "O61": [4.06, 7.39, 6.8], "O62": [4.31, 8.94, 4.39], "O69": [9.54, 0.54, 2.12], "O71": [4.74, 10.68, 2.15], "O76": [7.03, 1.93, 2.14], "O77": [5.44, 4.79, 4.35], "O88": [7.89, 5.43, 4.75], "Zn91": [7.34, 0.86, 5.98], "Zn94": [2.88, 9.61, 5.6], "Cu105": [2.99, 11.12, 2.58]}}]}